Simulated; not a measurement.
{"formula": "InSCl", "space_group": "P2_1/c", "property": "orbital make-up of the electronic states", "method": {"name": "r²SCAN+rVV10, with Löwdin's projections of the states", "program": "our DFT code", "known_error": "In our tests on 61 crystals, our DFT code and VASP agreed within 0.05 eV on a centre and 1 point on a share nine times in ten, but another choice of orbitals often changes a share by 10 to 60% of itself, and typically moves a centre by 0.1 eV, or by 0.3 for an early metal's d and 0.7 for a metal's p."}, "notes": ["Our DFT code projects the states on free atoms' orbitals, made orthogonal by Löwdin's method, and our own script averages over energy, so counts and shares are approximate.", "A shell's centre is the mean energy of the middle 80% of its filled states, over all its element's atoms, and its marks are the means around their 10% and 90% points. Its count includes its share of the bonds, so a formally empty shell has one too.", "Energies are from the valence-band top, and states are counted down to −17 eV. A shell may have gaps between its marks, so its centre is a mean and needn't be a level. Weight in a distant band can pull a mark far out, and the centre too.", "The shares of the highest filled and the lowest empty state are means over any states that are degenerate with them. Those within 0.3 eV can differ, since a flatter band nearby can outweigh that state.", "The rest of the states lies in shells that aren't named, such as most elements' outer s, or in no orbital, as between the atoms.", "These states are calculated without spin–orbit coupling, which would split In 5p.", "The remaining notes are on the crystal's structure and ground state.", "The gap in r²SCAN+rVV10 is typically 20 to 30% too narrow, by our tests."], "caution": "The crystal's structure or ground state is in some doubt; see the notes after the results.", "structure": {"cell": {"a": 6.441, "b": 7.345, "c": 6.714, "beta": 112.4}, "sites": [["In", "4e", -0.0274, 0.1265, 0.2681], ["S", "4e", 0.2346, 0.622, 0.9741], ["Cl", "4e", 0.256, 0.1225, 0.0156]], "relaxed_in": "r²SCAN+rVV10", "starting_structure": "a calculated one, made by putting other elements into a structure from the Materials Project or the Crystallography Open Database and relaxing it with the learned potential PET-OMat"}, "values": {"filled_shells": {"In 5s": {"electrons_per_atom": 0.9, "centre_eV": -5.5, "lower_mark_eV": -12.6, "upper_mark_eV": -2.8}, "In 5p": {"electrons_per_atom": 1.5, "centre_eV": null, "lower_mark_eV": null, "upper_mark_eV": -1.4}, "S 3p": {"electrons_per_atom": 4.6, "centre_eV": -1.59, "lower_mark_eV": -4.5, "upper_mark_eV": -0.2}, "Cl 3p": {"electrons_per_atom": 5.4, "centre_eV": -2.53, "lower_mark_eV": -4.4, "upper_mark_eV": -1.0}}, "shares_within_0.3_eV_of_the_valence_band_top_percent": {"S 3p": 85, "Cl 3p": 9, "In 5p": 2, "the rest": 3}, "shares_within_0.3_eV_of_the_conduction_band_bottom_percent": {"In 5s": 48, "S 3p": 31, "Cl 3p": 6, "In 5p": 4, "the rest": 11}, "shares_of_the_highest_filled_state_percent": {"S 3p": 87, "Cl 3p": 10, "In 5p": 1, "the rest": 2}, "shares_of_the_lowest_empty_state_percent": {"In 5s": 54, "S 3p": 23, "Cl 3p": 6, "In 5p": 1, "the rest": 16}}, "ground_state": {"method": "r²SCAN+rVV10", "program": "our DFT code", "energy_above_hull_meV_per_atom": 0, "magnetic_order": "none"}, "notes_on_the_results": {"notes": ["Part of In 5p lies far down, among the s bands, which pull its lower mark down to −14.5 eV, and can pull its centre too, which comes out at −6.08 eV, so neither is given as a value.", "The remaining notes are on the crystal's structure and ground state.", "The crystal's relaxation moved far from the starting structure.", "Learned potentials relaxed some other structures of this formula and put them higher, and DFT didn't calculate them, so one may still be lower."]}, "run_times": {"this_property": ["Our DFT code, r²SCAN+rVV10 single point with density of states (12 atoms, 80 k-points, 720-point k-mesh for the density of states): 20 s on 16 vCPUs (AMD EPYC)."]}}